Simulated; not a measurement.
{"formula": "ZnRh2Se4", "space_group": "Fd-3m", "property": "band gap", "method": {"name": "HSE06, without phonons or spin–orbit coupling, but for the values that name the coupling", "program": "dft"}, "notes": ["HSE06's band edges were sought on its k-mesh, at points where the ground state's bands lie at or near their edges, and where its own levels pointed to a narrower gap. So a place that symmetry doesn't fix is usually taken from those bands, and is only rough.", "Coordinates of k are in the reciprocal axes of the conventional cell."], "values": {"band_gap_eV": 1.33, "gap_type": "indirect", "valence_top_at": "near k = (0.5, 0, 0)", "conduction_bottom_at": "near k = (0.87, 0.02, 0)", "least_direct_gap_eV": 1.51, "least_direct_gap_at": "near k = (0.85, 0, 0)", "band_gap_with_spin_orbit_eV": 1.27}, "structure": {"origin_choice": 2, "cell": {"a": 10.454}, "sites": [["Zn", "8a", 0.125, 0.125, 0.125], ["Rh", "16d", 0.5, 0.5, 0.5], ["Se", "32e", 0.2623, 0.2623, 0.2623]], "relaxed_in": "r²SCAN", "starting_structure": "a calculated one, made by putting other elements into a structure from the Materials Project or the Crystallography Open Database and relaxing it with the learned potential PET-OMat"}, "ground_state": {"method": "r²SCAN", "program": "dft", "energy_above_hull_meV_per_atom": 5, "band_gap_eV": 0.66, "magnetic_order": "none"}, "notes_on_the_results": {"notes": ["At their nearest, the two edges' k-points lie 0.22 Å⁻¹ apart.", "The gap with spin–orbit coupling is HSE06's, less the 0.06 eV that the coupling takes from the gap in r²SCAN on this structure."], "on_the_method": {"known_error": "In our tests on 13 compounds of Ru, Rh or Os without moments, to which it gave under 2.3 eV, HSE06's gap was always wider than the measured one, by 0.35 eV on average."}}, "run_times": {"this_property": ["HSE06 single point with band energies (14 atoms, 4×4×4 k-mesh, bands at 3 k-points): 51 s on 16 vCPUs (AMD EPYC).", "r²SCAN+SOC single point with band energies (14 atoms, 4×4×4 k-mesh, with a search for the band edges over many further k-points): 16 s on 16 vCPUs (AMD EPYC).", "Together these used 18 vCPU-minutes.", "Of these, the runs added for a study of the band edges with spin–orbit coupling (methods run: r²SCAN+SOC) used 4.3 vCPU-minutes.", "A calculation may also rest on runs that weren't added for it."]}}